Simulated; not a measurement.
{"formula": "NaLiTcBr6", "space_group": "P-31c", "property": "magnetic ordering temperature, exchange couplings and magnons", "method": {"name": "r²SCAN+rVV10 fit to collinear orders' energies, with a classical Monte Carlo", "program": "The DFT code and UppASD 6.0.2", "known_error": "On insulators in our tests, it came within a quarter of the measured ordering temperature for 8 of 17, and was mostly too high."}, "notes": ["These values belong to the calculated collinear order, which may well not be the real one, and another order would have others.", "The couplings are from the energies of collinear orders, with the relaxed crystal held. 9 runs were made, in cells of up to 36 atoms. The k-meshes have 12 to 32 points.", "The model leaves out anisotropy, which can hold a collinear order against a small gain.", "The Curie–Weiss temperature is much rougher than an ordering temperature, and can have the wrong sign where couplings compete.", "A coupling's neighbours are the number of such pairs that an atom of its first site has, on average.", "With the same couplings, quantum spins S would have mean-field and Curie–Weiss temperatures (S + 1)/S times as large as these classical ones.", "The remaining notes are on the crystal's structure and ground state.", "Without a U, the gap in r²SCAN+rVV10 of a compound with moments on an open d shell can be several times too narrow.", "r²SCAN+rVV10 can choose the wrong magnetic order, or give one to a crystal that really has none."], "caution": "Some of these results are doubtful; see the notes after them.", "values": {"neel_temperature_K": null, "mean_field_temperature_K": null, "curie_weiss_temperature_K": -44, "model_keeps_the_order": false, "magnon_bandwidth_meV": null, "mean_spins_with_what_they_induce_μB": {"Tc": 3.0}, "chief_couplings": [{"pair": "Tc–Tc", "distance_Å": 6.68, "neighbours": 6, "spins": "67% opposed", "J_meV": -1.28}, {"pair": "Tc–Tc", "distance_Å": 7.35, "neighbours": 6, "spins": "67% opposed", "J_meV": -0.61}]}, "structure": {"cell": {"a": 6.681, "c": 12.509}, "sites": [["Na", "2b", 0, 0, 0], ["Li", "2c", "1/3", "2/3", 0.25], ["Tc", "2d", "2/3", "1/3", 0.25], ["Br", "12i", 0.0175, 0.3681, 0.6333]], "relaxed_in": "r²SCAN+rVV10", "starting_structure": "a calculated one from the Alexandria database"}, "ground_state": {"method": "r²SCAN+rVV10", "program": "dft", "energy_above_hull_meV_per_atom": 15, "magnetic_order": "antiferromagnetic"}, "notes_on_the_results": {"notes": ["They are fitted to E = −Σ J e·e over pairs of unit vectors, so a positive J favours parallel spins. There are 2 couplings, out to 7.3 Å, which take in those of longer bonds. The fit misses the energies by 0.01 meV per spin, where those energies span 7.6 meV per spin.", "All of one atom's couplings add up to: Tc +3.77 meV. In such a sum each counts as positive where it favours this order. In the model, parallel spins lie 7.5 meV per spin above this order, with the structure held.", "Cooled in UppASD, the model ends in a spiral or canted state, 0.17 meV per spin below this order. That gain is 8.4% of the cooled state's energy. In that state the Tc–Tc pairs at 6.68 Å that are parallel in this order have a mean cosine of −0.87, and the Tc–Tc pairs at 6.68 Å that are opposed in this order have a mean cosine of −0.26.", "In a classical Monte Carlo (UppASD) the cooled state orders at 5.1 K, against 16 K in mean field. Since that state isn't the collinear order that was calculated, neither of its temperatures is given as a value. In one direction its order has next to no stiffness, since its layers or chains are hardly coupled or since couplings cancel, and a lone layer or chain of such spins never quite orders. So the Monte Carlo's figure is only an estimate: the temperature at which the order spreads across the finite sample that was simulated, or across one of its layers. Whether and where the real crystal orders would depend on its anisotropy and on quantum fluctuations, which are left out."]}, "run_times": {"this_property": ["r²SCAN+rVV10 single point, 7 runs (36 atoms, spin-polarised): from 11 s (16 k-points) to 36 s (12 k-points) on 16 vCPUs (Intel Xeon), summing to 2.4 min.", "r²SCAN+rVV10 single point, 2 runs (18 atoms, 32 k-points, spin-polarised): 21 to 25 s each on 4 vCPUs (Intel Xeon).", "UppASD, classical Heisenberg Monte Carlo temperature scan with the model's ground state (4 spins and 24 couplings per cell, supercells of some thousands of spins): 27 s on 16 vCPUs (AMD EPYC).", "Together these used 48 vCPU-minutes."]}}